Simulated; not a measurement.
{"fragment": "COOH", "formula": "CHO2", "covered_by": "(EtCp)*, 2 in the cell, or 1.3 a nm²", "abbreviations": {"EtCp": "ethylcyclopentadienyl, C7H9"}, "face": "Ru(0001)", "about": "Part of a network of reactions for the thermal atomic layer deposition of Ru on itself. The slab was cut from the crystal at rev-vdW-DF2's lattice (a = 2.711, c = 4.276 Å), and is 6.4 Å thick, with its lowest 50% of atoms held. In rev-vdW-DF2's tests of this slab with Cl, CO and an adatom, a finer k-mesh than the energies' moved an energy of adsorption by up to 0.01 eV (0.5%), a wider cell (where the site was the same) by 0.01 eV (0.6%), and more held layers by 0.07 eV (3.3%), where the percentages are of those energies' mean size.", "method": "Plane-wave PAW DFT in our DFT code. rev-vdW-DF2 made the structures and vibrations, from starts that learned potentials proposed, and r²SCAN+rVV10, optB88-vdW and RPBE are single points on those structures. optB88-vdW is close kin to rev-vdW-DF2, so their agreement shows little. RPBE has no dispersion, so it binds large fragments too weakly, to the slab and to each other. A star marks what is adsorbed. Energies are electronic, with no zero-point energy unless they say so. PET-MAD ran with D3 dispersion. The slab is Ru100, with its lowest 50 atoms held, in a cell of 1.59 nm² by 25 Å, with a dipole correction. Its k-mesh is 2×2 shifted for structures and 3×3 shifted for energies, which are extrapolated from a Gaussian smearing of 0.2 eV. Each energy had a search for lower electronic states. rev-vdW-DF2's also tested for a magnet, and the other methods have spin only where it found one. In a bond or a structure the slab's atoms are marked (s) and the layer's (l), and z is from the slab's highest atom under the layer alone. Atoms count as bonded within 1.22 times the sum of their covalent radii plus 0.1 Å, and hollows of different stacking aren't told apart. Wavenumbers are with the slab held still, so by the reduced mass the stretch of a bond to one of its atoms is too low, by up to about half where that atom is much the lighter. The layer is held still too, so the stretch of a heavy atom's bond to one of its light atoms can be several times too low. The layer's copies are spectators, and whatever the equation names is added to them. Every structure has that same count, which stay whole on the slab but are arranged anew, and its energy is taken against the layer alone, as its own search arranged it, which needn't be the lowest way. What is added can squeeze the spectators into the rest of a small cell, which can cost more than on a wide face at this coverage. Only a metal atom that is added, bare or in a complex, may bond to spectators, and not if one of its ligands is their like. Any other bond to one counts as another species, and so as another step. Whether such a layer would form, or last at a process's temperature, isn't tested here.", "the_layer_alone_in_rev-vdW-DF2": {"copies_by_their_bonds": {"C to 1 Ru (×5)": 2}}, "known_errors": ["Against 9 binding energies of H, O and small molecules on Ru, Rh and Ir, derived from measurements, the mean absolute error was 0.33 eV (29% of the mean size) in rev-vdW-DF2, 0.49 (43%) in r²SCAN+rVV10, 0.33 (29%) in optB88-vdW and 0.29 (25%) in RPBE. In rev-vdW-DF2, all of them were too strong. RPBE's error is mostly that of NH₃ and two alkanes, which it binds too weakly or not at all. In rev-vdW-DF2, 7 differences between them of over 0.2 eV (0.61 on average) were 25% off, and 100% had the right sign. So rev-vdW-DF2 missed our pass mark (0.2 eV and 25%, with differences under 50% off and 85% right in sign). Trends between faces are barely tested. No measured case had a halogen, a precursor or a large ligand, or was on Mo or a compound.", "That check is of clean faces. Among spectators only two values were checked, water's binding among O on Ru and CO's barrier to burning among O on Rh (with 0.44 of a layer, against the measured 0.5), and the mean absolute error was 0.18 eV (20% of the mean size) in rev-vdW-DF2, 0.33 (37%) in r²SCAN+rVV10, 0.18 (21%) in optB88-vdW and 0.27 (30%) in RPBE. These are too few for a pass.", "A lower arrangement may exist. A fragment that is no step's reactant has seldom had such a start.", "Of 161 random states and tops on covered faces, a search twice as long from another seed found one lower by over 0.1 eV for 29 (18%), by 1.12 eV at most, and only a higher one for 25. It found one for 1 of the 2 that had none.", "In 14 random cases with no spin in the narrower cells, VASP's r²SCAN+rVV10 gave the saddles' heights over their two ends within 0.008 eV of this program's on average (1.0% of their mean size), and 0.04 eV at worst."], "search": "The learned potential PET-MAD relaxed 73 starts, and then 48 changes to the lowest. Some were set aside, as it bonded to a spectator (4 starts); a spectator broke up (2 starts); it broke up (1 start). Another learned potential relaxed the lowest again. DFT relaxed 4 of the proposed structures.", "reaction": "2 H2O(g) + CH4(g) → COOH* + 3.5 H2(g)", "its_energy_eV": {"covered": {"rev-vdW-DF2": 0.88, "r²SCAN+rVV10": 0.95, "optB88-vdW": 0.8, "RPBE": 1.89, "range": "1.09 eV, 96% of their mean size (0.15 eV without RPBE)", "signs": "agree"}, "clean": {"rev-vdW-DF2": 1.01, "r²SCAN+rVV10": 1.11, "optB88-vdW": 0.96, "RPBE": 1.88}}, "rise_from_the_clean_face_eV": {"rev-vdW-DF2": -0.14, "r²SCAN+rVV10": -0.16, "optB88-vdW": -0.16, "RPBE": 0.02, "range": "0.18 eV, 150% of their mean size (0.02 eV without RPBE)", "signs": "too near zero to tell"}, "in_rev-vdW-DF2": {"bonded": "O to 1 Ru; C to 1 Ru", "bonded_on_the_clean_face": "O to 1 Ru; C to 1 Ru", "bonds_to_the_slab_Å": {"O1–Ru(s)": [2.17], "C2–Ru(s)": [2.03]}, "own_bonds_Å": {"O1–C2": 1.27, "C2–O3": 1.35, "O3–H4": 0.98}, "bader_charge_e": -0.47, "bader_charges_e": {"O1": -1.11, "C2": 1.16, "O3": -1.08, "H4": 0.56}, "work_function_eV": {"the_layer_alone": 4.08, "with_it": 4.17}, "wavenumbers_cm-1": "62 119 150 253 341 477 596 690 1091 1208 1412 3510", "to_the_nearest_spectators_Å": ["O1–H(l) 2.67", "O3–H(l) 2.85"], "structure_Å": "O1 0.00 0.00 2.00; C2 -0.58 -1.11 1.83; O3 -0.90 -1.76 2.97; H4 -1.31 -2.61 2.69; Ru(s) 0.32 0.50 -0.08; Ru(s) -1.00 -1.83 -0.02; H(l) 1.97 1.73 2.54; H(l) -3.62 -1.08 2.43"}, "notes": ["Some of the clean face's values are from a cell of another width."], "run_times": ["a search for a fragment's layers with the learned potential PET-MAD (244 atoms): 4,527 s on 16 vCPUs (AMD EPYC).", "anneals by molecular dynamics, and relaxations with a learned potential, and not DFT (132 atoms): 118 s on one shared H100.", "relaxations with a learned potential, and not DFT, 2 runs (132 to 136 atoms): 2 to 3 s each on one shared H100.", "rev-vdW-DF2 relaxation of a slab in our DFT code, 8 runs (132 to 136 atoms): 278 to 1,074 s each on 16 vCPUs (AMD EPYC, Intel Xeon).", "rev-vdW-DF2 single point on a slab in our DFT code, with a search for lower electronic states, 4 runs (132 to 136 atoms): 70 to 841 s each on 16 vCPUs (AMD EPYC, Intel Xeon).", "a search for a fragment's poses with the learned potential PET-MAD (104 atoms): 451 s on 16 vCPUs (AMD EPYC).", "a search for a fragment's poses among spectators with the learned potential PET-MAD (136 atoms): 580 s on 16 vCPUs (AMD EPYC).", "r²SCAN+rVV10 single point on a slab in our DFT code, with a search for lower electronic states, 2 runs (132 to 136 atoms): 865 to 1,544 s each on 16 vCPUs (Intel Xeon).", "optB88-vdW single point on a slab in our DFT code, with a search for lower electronic states, 2 runs (132 to 136 atoms): 192 to 393 s each on 16 vCPUs (AMD EPYC, Intel Xeon).", "RPBE single point on a slab in our DFT code, with a search for lower electronic states, 2 runs (132 to 136 atoms): 130 to 328 s each on 16 vCPUs (Intel Xeon).", "rev-vdW-DF2 force constants of an adsorbate by finite differences in our DFT code (136 atoms): 1,009 s on 16 vCPUs (Intel Xeon)."]}